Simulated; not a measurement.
{"formula": "MgHg2CdTe4", "space_group": "I-42m", "property": "Seebeck coefficient against doping and temperature", "of": {"carriers": "electrons"}, "method": {"name": "Boltzmann equation at a constant relaxation time, on r²SCAN's bands with spin–orbit coupling and without rVV10", "program": "The DFT code and BoltzTraP2 26.3.1", "known_error": "In our tests on 18 doped crystals with gaps under 1 eV in r²SCAN, it missed 76 measured coefficients by 24 μV/K in the median, and nine in ten by under 100."}, "notes": ["BoltzTraP2 interpolated the bands from 126 k-points that symmetry leaves distinct, and misses further points near the edges by about 1 meV.", "The undoped values hang on the gap, and the coefficient above all on the assumption that electrons and holes have the same relaxation time. At 300 and 600 K they hold only for a perfect crystal, since a real one's defects can outnumber so few carriers. At 300 K the coefficient can be tens of μV/K off, since the sums count no state over 18 kT from the Fermi level.", "Each mass is that of one parabolic band with as many electrons and the same conductivity or Seebeck coefficient. Those are of the electrons alone, and count the undoped crystal's own among them.", "The values without an axis are for grains of all orientations side by side.", "While one sign of carrier conducts, the coefficient depends on how the relaxation time changes with energy, and not on its length. The second set of values has scattering in proportion to the density of states, which in doped crystals missed measurements by more, nearly always falling short, and sometimes had the wrong sign.", "Doping only moves the Fermi level in the static crystal's bands, which is crude at 10²¹ per cm³. Phonon drag and polarons are left out, and whether the crystal can be so doped or so heated isn't calculated.", "The remaining notes are on the crystal's structure and ground state.", "The ground state's two gaps alone don't show whether spin–orbit coupling has inverted the bands.", "Without spin–orbit coupling, a narrow gap in r²SCAN+rVV10 of a compound of Sb, Te, Hg or Tl can be too wide as well as too narrow.", "With spin–orbit coupling a gap in r²SCAN+rVV10 is usually too narrow, unless the bands are inverted, so it needn't be nearer the real one than the gap without."], "caution": "Some of these results are doubtful; see the notes after them.", "values": {"net_doping_per_cm3": [1e+18, 1e+19, 1e+20, 1e+21], "seebeck_coefficient_microvolt_per_K": {"300 K": [-161, -53, null, null], "600 K": [-252, -104, null, null], "900 K": [-257, -154, null, null]}, "seebeck_coefficient_with_scattering_by_density_of_states_microvolt_per_K": {"300 K": [-106, -15, null, null], "600 K": [-182, -41, null, null], "900 K": [-214, -71, null, null]}, "seebeck_coefficient_by_axis_microvolt_per_K": {"a": {"300 K": [-161, -53, null, null], "600 K": [-252, -104, null, null], "900 K": [-258, -154, null, null]}, "c": {"300 K": [-161, -53, null, null], "600 K": [-252, -104, null, null], "900 K": [-256, -154, null, null]}}, "conductivity_over_relaxation_time_1e18_per_ohm_m_s": {"300 K": [0.36, 2.6, null, null], "600 K": [0.31, 2.4, null, null], "900 K": [0.35, 2.2, null, null]}, "conductivity_over_relaxation_time_by_axis_1e18_per_ohm_m_s": {"a": {"300 K": [0.37, 2.7, null, null], "600 K": [0.32, 2.5, null, null], "900 K": [0.37, 2.3, null, null]}, "c": {"300 K": [0.33, 2.4, null, null], "600 K": [0.28, 2.2, null, null], "900 K": [0.32, 2.0, null, null]}}, "undoped_seebeck_coefficient_microvolt_per_K": {"300 K": -663, "600 K": -319, "900 K": -209}, "undoped_seebeck_coefficient_with_scattering_by_density_of_states_microvolt_per_K": {"300 K": -836, "600 K": -408, "900 K": -267}, "undoped_seebeck_coefficient_by_axis_microvolt_per_K": {"a": {"300 K": -668, "600 K": -322, "900 K": -212}, "c": {"300 K": -650, "600 K": -311, "900 K": -204}}, "undoped_conductivity_over_relaxation_time_1e18_per_ohm_m_s": {"300 K": 5.8e-05, "600 K": 0.023, "900 K": 0.2}, "undoped_conductivity_over_relaxation_time_by_axis_1e18_per_ohm_m_s": {"a": {"300 K": 6e-05, "600 K": 0.023, "900 K": 0.21}, "c": {"300 K": 5.4e-05, "600 K": 0.021, "900 K": 0.19}}, "undoped_carriers_of_each_sign_per_cm3": {"300 K": 130000000000000.0, "600 K": 6.2e+16, "900 K": 6.6e+17}, "fermi_level_above_the_conduction_band_bottom_eV": {"300 K": [0.04, 0.2, null, null], "600 K": [-0.01, 0.18, null, null], "900 K": [-0.06, 0.15, null, null]}, "conductivity_mass_in_electron_masses": {"300 K": [0.079, 0.11, null, null], "600 K": [0.093, 0.12, null, null], "900 K": [0.11, 0.13, null, null]}, "seebeck_mass_in_electron_masses": {"300 K": [0.068, 0.083, null, null], "600 K": [0.075, 0.088, null, null], "900 K": [0.086, 0.098, null, null]}, "highest_power_factor_over_relaxation_time_1e10_W_per_m_K2_s": {"300 K": 0.94, "600 K": 4.2, "900 K": 11}, "doping_at_that_power_factor_per_cm3": {"300 K": 2e+18, "600 K": 8e+19, "900 K": 9e+19}, "seebeck_coefficient_at_that_power_factor_microvolt_per_K": {"300 K": -134, "600 K": -62, "900 K": -94}, "with_a_coefficient_of_at_least_100_microvolt_per_K": {"highest_power_factor_over_relaxation_time_1e10_W_per_m_K2_s": {"600 K": 2.6, "900 K": 6.9}, "doping_at_that_power_factor_per_cm3": {"600 K": 6e+18, "900 K": 4e+19}, "seebeck_coefficient_at_that_power_factor_microvolt_per_K": {"600 K": -129, "900 K": -100}}, "gap_of_these_bands_eV": 0.51}, "structure": {"cell": {"a": 6.513, "c": 12.954}, "sites": [["Mg", "2a", 0, 0, 0], ["Hg", "4d", 0, 0.5, 0.25], ["Cd", "2b", 0, 0, 0.5], ["Te", "8i", 0.2475, 0.2475, 0.1231]], "relaxed_in": "r²SCAN+rVV10", "starting_structure": "a calculated one from the Alexandria database"}, "ground_state": {"method": "r²SCAN+rVV10", "program": "dft", "energy_above_hull_meV_per_atom": 11, "magnetic_order": "none"}, "notes_on_the_results": {"notes": ["The undoped crystal's own electrons and holes change the coefficient by 10 μV/K or more up to 10¹⁸ per cm³ at 900 K, and the second set's often at heavier doping and lower temperature too. Those values hang on the gap, and on giving electrons and holes the same relaxation time. r²SCAN usually makes a gap too narrow. HSE06 gives these bands a gap of 0.85 eV.", "The bands have a gap of 0.51 eV, against a gap of 0.75 eV without spin–orbit coupling.", "Within 0.3 eV of their bottom, the conduction bands have minima at Γ (one valley).", "A null Seebeck coefficient at one doping is where the Fermi level would lie over 0.5 eV beyond the gap, which wasn't calculated.", "The highest power factor is sought among the dopings of 10¹⁷ to 10²¹ per cm³ that give the coefficient the carriers' own sign, and leave the Fermi level within 0.5 eV of the gap. At 600 and 900 K it is still rising at one of those limits. At 600 and 900 K its coefficient is under 100 μV/K in size, so the carriers' own conduction of heat would leave a poor thermoelectric."]}, "run_times": {"this_property": ["r²SCAN single point, 2 runs (8 atoms): 9 s (32 k-points) and 15 s (147 k-points) on 4 vCPUs (AMD EPYC).", "r²SCAN single point with band energies, 2 runs (8 atoms, 75 k-points): 11 s (bands at 3 k-points) and 27 s (bands at 61 k-points) on 4 vCPUs (AMD EPYC).", "r²SCAN+SOC single point with band energies, 4 runs (8 atoms, 75 k-points): from 19 s (bands at 17 k-points) to 44 s (bands at 70 k-points) on 16 vCPUs, summing to 2.2 min.", "BoltzTraP2, band interpolation and Boltzmann transport (8 atoms, 8 bands, 126 irreducible k-points): 8 s on 4 vCPUs (AMD EPYC).", "BoltzTraP2, band interpolation and search for valleys (8 atoms, 8 bands, 126 irreducible k-points): 6 s on 4 vCPUs (AMD EPYC).", "Together these used 41 vCPU-minutes."]}}